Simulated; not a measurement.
{"formula": "Al2TeO6", "space_group": "Pnnm", "property": "refractive index and optical absorption", "method": {"name": "r²SCAN by independent particles, moved to HSE06's gap, without excitons, local fields, phonons or spin–orbit coupling", "program": "dft", "known_error": "In our tests on 54 crystals with direct gaps over 1.2 eV, it missed the refractive index measured below the gap by 3% on average, while Abbe numbers were about a quarter too high, and absorption near the edge was often only half the measured."}, "notes": ["If p, d or f levels of Te form a band edge, spin–orbit coupling mixes them, which can brighten a weak or forbidden transition, though not one that parity forbids, and can shrink the spread between polarisations.", "The remaining notes are on the crystal's structure and ground state.", "The gap in r²SCAN is typically 20 to 30% too narrow, by our tests."], "structure": {"cell": {"a": 4.475, "b": 4.982, "c": 8.182}, "sites": [["Al", "4e", 0, 0, 0.1874], ["Te", "2c", 0, 0.5, 0], ["O", "4g", 0.2008, 0.1674, 0], ["O", "8h", 0.2364, 0.6683, 0.1693]], "relaxed_in": "r²SCAN", "starting_structure": "a calculated one from the Alexandria database"}, "values": {"refractive_index_at_long_wavelengths": 1.81, "electronic_permittivity": 3.27, "refractive_index_at_589_nm": 1.83, "refractive_index_at_589_nm_by_polarisation": {"along a": 1.77, "along b": 1.88, "along c": 1.83}, "birefringence_at_long_wavelengths": 0.111, "birefringence_at_589_nm": 0.115, "abbe_number": 57, "onset_of_direct_absorption_at_1_per_μm_eV": 5.52, "onset_above_band_gap_eV": 0.5, "onset_of_direct_absorption_at_10_per_μm_eV": 6.14, "direct_absorption_at_589_nm_per_μm": 0, "efficiency_of_an_ideal_solar_cell_0.5_μm_thick_by_direct_absorption_percent": 0.0}, "ground_state": {"method": "r²SCAN", "program": "dft", "energy_above_hull_meV_per_atom": 88, "magnetic_order": "none"}, "notes_on_the_results": {"notes": ["Every transition is moved up by 1.18 eV, which makes the least direct gap 5.02 eV, as in HSE06. That is also its band gap.", "The transition across r²SCAN's least direct gap, at Γ, is forbidden or nearly so: its Kane energy 2|p|²/m is under 0.01 eV. The first transition at that point whose mean Kane energy is 1 eV or more lies 0.45 eV higher.", "Direct absorption that is under 1 per μm, but can still matter in a thick piece, begins at the least direct gap of 5.02 eV.", "Some polarisation reaches 1 per μm at 5.47 eV, and at 5.97 eV all of them do, a spread of 0.51 eV. By axis, it is first reached at 5.47 eV along a, 5.81 eV along b and 5.97 eV along c.", "Up to 12 eV, the mean ε₂, smoothed by 0.1 eV, has peaks of 2.0 at 7.0 eV, 1.3 at 8.8 eV, 2.4 at 9.9 eV and 5.1 at 11.1 eV.", "The onsets share the error of HSE06's gap. In our tests on crystals other than halides to which it gave 4 to 6 eV, HSE06 missed 14 measured band gaps by 0.4 eV on average, nearly always too narrow, and 28 edges of absorption by as much, either way.", "The remaining notes are on the crystal's structure and ground state.", "The crystal lies 88 meV per atom above another structure of this formula, one built by analogy with a form of Ga₂TeO₆, in space group P4_2/mnm."]}, "run_times": {"this_property": ["HSE06 single point (18 atoms, 32 k-points): 8 s on 16 vCPUs (AMD EPYC).", "r²SCAN single point with independent-particle optics (18 atoms, 100 k-points, 50-point k-mesh for the optics, 103 bands, k·p interpolation between the k-points): 48 s on 4 vCPUs (AMD EPYC).", "r²SCAN single point with independent-particle optics (18 atoms, 100 k-points, 1 k-point for the optics, 28 empty bands): 14 s on 4 vCPUs (AMD EPYC).", "Together these used 6.3 vCPU-minutes."]}}